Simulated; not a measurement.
{"formula": "NiPt2Au", "space_group": "R-3m", "property": "electric field gradients and quadrupole couplings", "method": {"name": "r²SCAN", "program": "our DFT code", "known_error": "These runs use our DFT code's usual PAW data, as the ground state did."}, "notes": ["The gradients are for atoms at rest. Vzz is the tensor's principal value of largest size. A coupling is the size of eQVzz/h, for the isotope's tabulated quadrupole moment Q (Stone, IAEA, INDC(NDS)-0833, 2021).", "Spin–orbit coupling is left out, which can move the gradients at and beside Pt and Au. In our tests it moved some heavy elements' by next to nothing, and Bi's in Bi₂Se₃ by over half.", "We haven't compared a gradient at Pt with measurement, so the known error doesn't cover it.", "The gradients are those of the magnetic state, whose order, uneven filling of the orbitals or slight distortion can give a site a gradient or an asymmetry that the structure's symmetry forbids. Where it makes a site's atoms differ, the largest is given. An NQR line leaves out the hyperfine field of that order, which would split it.", "The remaining notes are on the crystal's structure and ground state.", "r²SCAN can give a metal moments that are too large, or that the real one lacks, and can choose the wrong order."], "caution": "Some of these results are doubtful; see the notes after them.", "values": {"sites": {"Ni": {"Vzz_1e21_V_per_m2": -1.82, "asymmetry": 0.0, "isotope": "61Ni", "quadrupole_coupling_size_MHz": 7.12, "highest_NQR_line_MHz": 3.56}, "Pt": {"Vzz_1e21_V_per_m2": 7.94, "asymmetry": 0.0}, "Au": {"Vzz_1e21_V_per_m2": 5.02, "asymmetry": 0.0, "Vzz_axis": "along c", "isotope": "197Au", "quadrupole_coupling_size_MHz": 66.3, "highest_NQR_line_MHz": 33.2}}}, "structure": {"cell": {"a": 2.774, "c": 26.977}, "sites": [["Ni", "3a", 0, 0, 0], ["Pt", "6c", 0, 0, 0.2583], ["Au", "3b", 0, 0, 0.5]], "relaxed_in": "r²SCAN", "starting_structure": "a calculated one from the Alexandria database"}, "ground_state": {"method": "r²SCAN", "program": "our DFT code", "energy_above_hull_meV_per_atom": 27, "magnetic_order": "ferromagnetic"}, "notes_on_the_results": {"notes": ["By Löwdin's projections in our DFT code, Au's d orbitals hold 9.73 electrons, and dxy + dx²−y² − (dxz + dyz)/2 − dz² is −0.01, with z along the axis of Vzz. These counts move charge from anions to cations, so they compare only between sites with like neighbours, and to about 0.03 electron. A positive imbalance makes Vzz more positive, but uneven p orbitals, which aren't counted, often outweigh it.", "The gradient at Pt is what is left of large parts that cancel.", "The gradient at Au is less sure than the known error says. Those of linear gold(I) were 11 to 38% too small, and those of square-planar gold(III) up to 1.9 mm/s off, most of all where the measured one is near zero.", "The gradient at Ni is less sure than the known error says. In our repeats of gradients over 0.3 × 10²¹ V/m² that passed our other checks, our DFT code's and VASP's sizes differed by over a quarter at 17 of 48 sites of Ni, against 4% of the sites of most other elements.", "At Ni and Pt, a coarser mesh of k-points may change the gradient by up to a quarter, or by 0.04 × 10²¹ V/m² where it is small."]}, "run_times": {"this_property": ["Our DFT code, r²SCAN single point with electric field gradients (4 atoms, 16,000 k-points, spin-polarised): 2.7 min on 16 vCPUs (Intel Xeon).", "Our DFT code, r²SCAN single point with electric field gradients on a coarser k-mesh as a check (4 atoms, 6,912 k-points, spin-polarised): 3.8 min on 4 vCPUs (Intel Xeon).", "Our DFT code, r²SCAN single point (4 atoms, 3,456 k-points, spin-polarised): 61 s on 4 vCPUs (AMD EPYC).", "Together these used 62 vCPU-minutes."]}}